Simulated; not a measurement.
{"formula": "Bi2O2(TeO3)", "space_group": "Aem2", "property": "point defect", "of": {"defect": "interstitial O"}, "method": {"name": "HSE06 supercell at one k-point, with the atoms held where r²SCAN+rVV10 left them after a search in PBEsol, and corrected for its size", "program": "VASP 6.6.1, with our DFT code for the band gap and the permittivities, and pydefect 0.10.1 for the correction", "known_error": "This sort of defect wasn't checked systematically, but donors' levels deeper than 0.1 eV were 0.3 eV from measured ones on average, and anion vacancies' 0.5 eV."}, "notes": ["Charges from 0 to −2 were calculated, in a supercell of 96 atoms whose images lie 11.5 Å apart. There, at one mean-value k-point, away from Γ, VASP relaxed nine defect structures with PBEsol, and then, with r²SCAN+rVV10, the best at each charge that the defect held. A relaxation stops, often at its first step in the second functional, once it is predicted to gain under 4 meV more in the first or 8 meV in the second, and that gain is counted. One that runs out of steps may have up to 50 meV left. The size correction (after Kumagai and Oba) uses a static permittivity of 17 to 51 by axis.", "Only its likeliest places were calculated, so a lower one may have been missed. Only the nearest neighbours are listed, so longer bonds may be left out.", "In such a compound of Bi, HSE06's gap may be too wide as well as too narrow, and the levels' depths err with it.", "The remaining notes are on the crystal's structure and ground state.", "Without spin–orbit coupling, a wide gap in r²SCAN+rVV10 of an oxide of Bi is typically within about 10% of the measured edge of absorption."], "values": {"host_band_gap_eV": 3.14, "stable_charges": [0, -2], "further_charges_may_be_stable": true, "transition_levels": [{"charges": "0/-2", "above_valence_band_eV": 2.02, "below_conduction_band_eV": 1.12}]}, "structure": {"cell": {"a": 11.542, "b": 16.442, "c": 5.497}, "sites": [["Bi", "4c", 0.1208, 0.25, 0], ["Bi", "4c", 0.3763, 0.25, 0.4822], ["Bi", "8d", 0.1088, 0.085, 0.4682], ["Te", "8d", 0.3685, 0.0797, 0.9602], ["O", "4a", 0, 0, 0.2671], ["O", "4c", 0.2095, 0.25, 0.3492], ["O", "8d", 0.0186, 0.1606, 0.1884], ["O", "8d", 0.2349, 0.0454, 0.1216], ["O", "8d", 0.2965, 0.1593, 0.7682], ["O", "8d", 0.4336, 0.1449, 0.2061]], "relaxed_in": "r²SCAN+rVV10", "starting_structure": "a measured one from the Crystallography Open Database"}, "ground_state": {"method": "r²SCAN+rVV10", "program": "our DFT code", "energy_above_hull_meV_per_atom": 0, "magnetic_order": "none"}, "notes_on_the_results": {"notes": ["VASP then ran HSE06 on four of the defect's structures and on the perfect cell, with the atoms held. Those are the states that were stable in r²SCAN or might become so, and the hybrid hasn't tested any other charge. The valence-band top is the perfect cell's highest level, moved by r²SCAN's step from its k-point to the true top, and the gap of 3.1 eV is HSE06's by our DFT code. These values leave out spin–orbit coupling, which narrows the ground state's gap by 0.07 eV.", "As the Fermi level rises through the gap, the defect's charge goes from 0 to −2. (0/−2) lies 2.02 eV above the valence-band top and 1.12 eV below the conduction-band bottom. It takes more than one electron at once (negative U), and there the charge −1 lies 0.21 eV higher. No positive state was found to be stable in the gap.", "Counting from the valence-band top, the study from r²SCAN+rVV10's energies, in the same gap, has (0/−2) at 1.88 eV.", "At a charge of −2, it has 2 Te at 2.08 Å. At a charge of 0, it has 1 Te at 1.82 Å.", "No run was made at a positive charge, since the search stops where PBEsol shows no level of the defect's own for more holes, so such a state isn't ruled out."]}, "run_times": {"this_property": ["Our DFT code, r²SCAN single point (32 atoms, 24 k-points): 40 s on 4 vCPUs (Intel Xeon 6975P-C).", "Our DFT code, r²SCAN single point (32 atoms, 96 k-points): 19 s on 16 vCPUs (AMD EPYC).", "Our DFT code, r²SCAN single point with band energies, 3 runs (32 atoms): from 35 s (48 k-points, bands at 4 k-points) to 1.9 min (24 k-points, bands at 28 k-points) on 4 vCPUs, summing to 3.4 min.", "Our DFT code, HSE06 single point with band energies (32 atoms, 24 k-points, bands at 1 k-point): 2.4 min on 32 vCPUs (AMD EPYC).", "Our DFT code, r²SCAN DFPT Γ-point phonons, permittivity and Born charges with their ground state (32 atoms, 45 k-points, further k-points of its own for the field's response): 11 s on one H100 GPU.", "Our DFT code, r²SCAN DFPT Γ-point phonons with their ground state (32 atoms, 120 k-points): 6.2 min on 16 vCPUs (AMD EPYC).", "pydefect, finite-size charge corrections, 16 runs: 2 to 6 s each on 4 vCPUs (AMD EPYC), summing to 54 s.", "Its runs, timed or not, include those on the perfect crystal, and the semilocal search for the defect's structures."]}}